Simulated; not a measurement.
{"formula": "Bi12TiO20", "space_group": "I23", "property": "band gap", "method": {"name": "HSE06, without phonons or spin–orbit coupling, but for the values that name the coupling", "program": "dft", "known_error": "In our tests on 25 oxides of early transition metals to which it gave 2 to 4 eV, HSE06 missed the measured gap, mostly an edge of absorption, by 0.4 eV on average, and was usually too wide."}, "notes": ["HSE06's band edges were sought on its k-mesh, at points where the ground state's bands lie at or near their edges, and where its own levels pointed to a narrower gap. So a place that symmetry doesn't fix is usually taken from those bands, and is only rough.", "The change that spin–orbit coupling makes to the gap is from HSE06 made self-consistent with it.", "Coordinates of k are in the reciprocal axes of the conventional cell."], "caution": "The crystal's structure or ground state is in some doubt; see the notes after the results.", "values": {"band_gap_eV": 3.53, "gap_type": "indirect", "valence_top_at": "Γ", "conduction_bottom_at": "H", "least_direct_gap_eV": 3.94, "least_direct_gap_at": "near k = (0.59, 0.03, 0)", "band_gap_with_spin_orbit_eV": 3.22, "least_direct_gap_with_spin_orbit_eV": 3.5}, "measured": ["The measured band gap is about 3.1 eV, at room temperature, by optical transmission, on a single crystal, taken here to be of the form with space group I23 (Matusevich, thesis, 2011).", "A measured gap includes the effects of vibrations and of spin–orbit coupling, which usually narrow it, and an optical one is lower again by the exciton's binding. Where the gap is indirect, a value that isn't said to be direct or indirect may be the lowest direct gap.", "Measured: band gap 3.1 eV (sillenite, single crystal).", "Measured: optical gap 2.9 eV (sillenite, approximate absorption edge)."], "structure": {"cell": {"a": 10.217}, "sites": [["Bi", "24f", 0.0159, 0.1769, 0.3189], ["Ti", "2a", 0, 0, 0], ["O", "8c", 0.1932, 0.1932, 0.1932], ["O", "8c", 0.3967, 0.3967, 0.3967], ["O", "24f", 0.0125, 0.3667, 0.7478]], "relaxed_in": "r²SCAN", "starting_structure": "a calculated one from the Materials Project"}, "ground_state": {"method": "r²SCAN", "program": "dft", "energy_above_hull_meV_per_atom": 0, "band_gap_eV": 2.86, "band_gap_with_spin_orbit_eV": 2.57, "magnetic_order": "none"}, "notes_on_the_results": {"notes": ["The remaining notes are on the crystal's structure and ground state.", "The ground state's band edges weren't searched for again with spin–orbit coupling, so its gap with that may be too wide."]}, "run_times": {"this_property": ["HSE06 single point with band energies, 2 runs (33 atoms, bands at 2 k-points): 86 s (2×2×2 k-mesh) and 1.7 min (3×3×3 k-mesh) on 16 vCPUs (AMD EPYC).", "HSE06+SOC single point with band energies (33 atoms, 2×2×2 k-mesh, bands at 2 k-points): 3.8 min on 32 vCPUs (AMD EPYC).", "Together these used 2.9 vCPU-hours."]}}